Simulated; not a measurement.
{"material": "amorphous Si₈₉Zr₁₁ oxynitride with 20% N", "nominal_atomic_percent": {"N": 12.9, "O": 51.61, "Si": 31.58, "Zr": 3.9}, "how_its_cells_were_made": "The learned potential PET-MAD-S 1.6 cooled 6 melts of about 99 atoms (starting temperature 4100 to 4400 K) at 90 to 97 K/ps, with its pressure corrected to DFT's, to 45% of their starting temperature, and then to 300 K in a few ps. VASP, in r²SCAN+rVV10 without spin, then relaxed each glass's atoms and volume at 0 K. Springs kept the hot anions from pairing. So fast a quench leaves more disorder than a real glass has, and the composition may really crystallise or unmix.", "cell": "Number 2 of 6. One cell's values scatter about the glass's.", "atoms_in_the_cell": {"N": 14, "O": 53, "Si": 33, "Zr": 4}, "structure": {"method": "A learned potential's quench, last relaxed in r²SCAN+rVV10 by our DFT code.", "cubic_cell_side_angstrom": 11.101, "positions_angstrom": {"N": [[11.09, 0.46, 2.65], [3.33, 2.74, 10.86], [1.21, 6.6, 2.79], [6.96, 8.25, 2.47], [2.24, 0.62, 6.3], [6.5, 1.96, 4.22], [6.43, 5.61, 7.49], [2.44, 4.67, 1.71], [4.98, 4.52, 5.89], [1.94, 1.95, 8.67], [9.45, 2.88, 4.02], [8.12, 7.15, 9.27], [4.76, 3.03, 2.18], [9.77, 5.83, 3.73]], "O": [[2.29, 1.96, 2.14], [1.74, 6.76, 10.9], [7.39, 0.29, 6.29], [2.54, 10.48, 1.57], [7.7, 4.29, 9.2], [3.47, 9.38, 6.03], [10.6, 8.71, 3.7], [4.14, 8.71, 3.62], [7.0, 6.19, 4.78], [6.95, 2.87, 6.82], [2.76, 3.22, 6.31], [7.7, 5.99, 0.89], [0.68, 9.75, 5.73], [8.77, 8.38, 0.38], [8.78, 10.27, 2.73], [10.77, 8.73, 9.88], [9.11, 5.61, 7.38], [10.98, 9.26, 1.35], [5.56, 4.19, 10.74], [10.9, 5.35, 0.85], [10.03, 8.68, 7.5], [8.98, 9.5, 5.36], [8.37, 1.69, 2.24], [0.33, 5.25, 8.45], [6.14, 7.79, 11.04], [0.55, 10.64, 8.26], [4.93, 7.31, 5.82], [10.79, 2.84, 1.7], [9.81, 3.16, 8.24], [7.04, 10.9, 0.27], [8.21, 9.98, 9.11], [6.13, 9.54, 5.05], [3.69, 1.91, 4.33], [4.95, 0.21, 2.84], [11.04, 7.28, 5.46], [0.79, 3.45, 10.52], [7.39, 8.68, 7.12], [4.92, 3.26, 8.45], [8.11, 1.54, 9.56], [10.71, 4.25, 6.0], [2.69, 5.77, 6.99], [9.28, 3.45, 10.89], [3.01, 5.23, 4.44], [9.61, 10.89, 10.97], [7.36, 4.21, 2.81], [4.76, 9.33, 1.45], [5.05, 6.43, 1.94], [4.9, 1.31, 6.42], [3.46, 5.13, 9.54], [2.57, 10.55, 3.91], [1.57, 8.15, 8.18], [0.77, 4.09, 3.82], [1.18, 0.94, 0.07]], "Si": [[10.35, 10.01, 2.65], [1.53, 0.72, 7.81], [11.01, 7.03, 3.81], [5.82, 3.98, 7.31], [3.41, 1.81, 5.91], [10.01, 1.86, 2.67], [1.79, 2.19, 10.28], [10.04, 9.32, 0.06], [6.45, 1.59, 5.95], [8.18, 0.07, 10.25], [10.71, 3.81, 0.42], [10.34, 4.55, 7.52], [0.32, 9.04, 8.45], [3.29, 4.72, 5.96], [10.38, 4.29, 4.42], [2.22, 10.26, 5.43], [1.33, 5.96, 1.1], [10.46, 8.81, 5.63], [1.5, 0.64, 1.64], [8.72, 3.05, 9.44], [7.83, 2.75, 3.42], [7.68, 7.28, 10.95], [7.47, 9.8, 5.94], [3.19, 3.12, 1.43], [4.96, 1.84, 3.36], [7.84, 5.7, 8.37], [5.87, 6.01, 5.92], [4.67, 8.72, 5.14], [8.44, 8.58, 8.35], [1.93, 5.09, 3.29], [4.25, 3.79, 9.84], [3.69, 10.05, 2.68], [5.58, 7.9, 1.5]], "Zr": [[5.84, 4.68, 1.43], [1.98, 6.22, 8.82], [6.88, 10.29, 2.15], [7.89, 6.39, 3.06]]}}, "density": {"method": "The volume that VASP's r²SCAN+rVV10 gave after the learned potential's quench.", "known_error": "It was 4% from the measured density (root mean square) in 45 oxide glasses and dense films.", "g_per_cm3": 2.84}, "thermal_conductivity": {"method": "Calculated by the harmonic theory of Allen and Feldman, in r²SCAN+rVV10 without spin, by our plane-wave PAW DFT code. That relaxed the cell's atoms again at its volume, to 0.003 eV/Å, and found its force constants by perturbation theory, at 500 eV and Γ. They were interpolated to 4×4×4 wavevectors, with the long-ranged forces of the Born charges. A mode's diffusivity sums its couplings to the others by the heat flux, and we gave that sum's delta function a Gaussian's standard deviation of 1.5 meV, which is four spacings of the lower half of the modes. The modes have Bose–Einstein statistics, and the structure is frozen at every temperature. Anharmonicity, the long free paths of sound waves, any electrons' heat and a film's interfaces are left out.", "known_error": "It usually reads low, and it failed its check on films. For about 55 bulk oxide glasses at room temperature, it gave a median 0.8 of the measured value, and 0.65 to 1.1 for eight in ten. About a quarter of those were measured as diffusivities, which we multiplied by our own heat capacities. For 19 oxide and nitride films the median was 0.8 too, but that range was 0.5 to 1.6, and it predicted the changes between one laboratory's films no better than assuming none. In–Zn and In–Ga–Zn oxides read 0.45 to 0.75, and no oxide of Hf or Zr could be checked. Other temperatures are nearly unchecked, and the cold values can be much lower still, as Si₃N₄'s was at 100 K.", "at_300_k_w_per_m_k": 0.878, "along_x_y_and_z_at_300_k_w_per_m_k": [0.883, 0.84, 0.91], "by_temperature_w_per_m_k": {"100 K": 0.398, "150 K": 0.577, "200 K": 0.706, "250 K": 0.803, "300 K": 0.878, "400 K": 0.981, "500 K": 1.05, "600 K": 1.09}}, "dielectric_response": {"method": "Perturbation theory in r²SCAN+rVV10 by our DFT code, on a shifted 2×2×2 mesh, with the ions' part from the harmonic modes at Γ. One soft mode can dominate that part in a cell.", "known_error": "These weren't themselves checked against measurements. In 356 oxide cells both constants were a median 2% above those of a method in VASP, whose static constant erred by about 25% against measured oxides. That one was 1.6 to 1.8 times too high for five of nine films with much La or Zr, and only 0.4 to 0.6 of the four highest measured constants, those of Nb₂O₅, SrTa₂O₆, LaLuO₃ and a bismuth borate.", "electronic_dielectric_constant": 2.84, "static_dielectric_constant": 6.29, "mean_born_charges_e": {"N": -2.15, "O": -1.81, "Si": 3.28, "Zr": 4.41}}, "run_times": ["r²SCAN+rVV10 relaxation, perturbation theory with a field and Allen–Feldman sums in our DFT code (104 atoms): 429 s on 16 vCPUs (AMD EPYC)."]}